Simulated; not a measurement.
{"formula": "ScAlTeO6", "space_group": "P-31c", "property": "point defect", "of": {"defect": "Sc on Al's site"}, "method": {"name": "DD-RSH-CAM supercell at one k-point, with the atoms held where r²SCAN left them after a search in PBEsol, and corrected for its size", "program": "VASP 6.6.1, with our DFT code for the band gap and the permittivities, and pydefect 0.10.1 for the correction"}, "notes": ["Charges from +2 to −2 were calculated, in a supercell of 72 atoms whose images lie 9.9 Å apart. There, at one mean-value k-point, away from Γ, VASP relaxed 16 defect structures with PBEsol, and then, with r²SCAN, the best at each charge that the defect held. A relaxation stops, often at its first step in the second functional, once it is predicted to gain under 4 meV more in the first or 8 meV in the second, and that gain is counted. One that runs out of steps may have up to 50 meV left. The size correction (after Kumagai and Oba) uses a static permittivity of 13.3 to 13.4 by axis.", "Where Sc has a partly filled d or f shell, its levels are less sure, since its structures and spins come from semilocal functionals, and a hybrid too can misplace such a shell.", "An electron that might trap itself beside it wasn't sought. Only the nearest neighbours are listed, so longer bonds may be left out.", "In our tests on nine oxides of Zn, Cd or main-group metals, DD-RSH-CAM's gap was always wider than the measured one, by 0.7 eV on average. So this gap may be too wide, and levels may lie nearer one edge or both than is given.", "The remaining notes are on the crystal's structure and ground state.", "The gap in r²SCAN is typically 20 to 30% too narrow, by our tests."], "caution": "Some of these results are doubtful; see the notes after them.", "structure": {"cell": {"a": 4.957, "c": 9.149}, "sites": [["Sc", "2b", 0, 0, 0], ["Al", "2c", "1/3", "2/3", 0.25], ["Te", "2d", "2/3", "1/3", 0.25], ["O", "12i", 0.0026, 0.355, 0.1361]], "relaxed_in": "r²SCAN", "starting_structure": "a calculated one from the Alexandria database"}, "values": {"host_band_gap_eV": 7.15, "stable_charges": null, "transition_levels": [{"charges": "+1/0", "above_valence_band_eV": null, "below_conduction_band_eV": null}, {"charges": "0/-2", "above_valence_band_eV": null, "below_conduction_band_eV": null}]}, "ground_state": {"method": "r²SCAN", "program": "our DFT code", "energy_above_hull_meV_per_atom": 24, "magnetic_order": "none"}, "notes_on_the_results": {"notes": ["VASP then ran DD-RSH-CAM on five of the defect's structures and on the perfect cell, with the atoms held. Those are the states that were stable in r²SCAN or might become so, with any other spin that lay lowest in PBEsol but that neither of the two could hold, and the hybrid hasn't tested any other charge. The valence-band top is the perfect cell's highest level, moved by r²SCAN's step from its k-point to the true top, and the gap of 7.2 eV is DD-RSH-CAM's by our DFT code. These values leave out spin–orbit coupling, which hardly changes the ground state's gap. DD-RSH-CAM's share of exact exchange falls from 100% at short range to 26% at long range, which is the inverse of the crystal's electronic permittivity, and is half way between at 0.3 Å.", "The study in r²SCAN has these doubts. At a charge of −2, but for the move of the conduction-band bottom to HSE06's, electrons are bound hardly more deeply than in the perfect crystal, if at all, and may lie on the host. So that charge isn't counted. A hole traps itself beside it by 0.74 eV, and in the perfect crystal by 0.75 eV, so the defect hardly binds it, and the energy and levels at a charge of +1 aren't counted. Whether a charge more negative than 0 is stable isn't known, since that turns on an energy that this method can't give. The hybrid ran only on its structures, so a level beside a charge of +1 and −2 isn't settled here either.", "As the Fermi level rises through the gap, the defect's charge seems to go from +1 to 0, then −2. (+1/0) isn't settled, and came out 1.42 eV above the valence-band top and 5.73 eV below the conduction-band bottom. (0/−2) isn't settled, and came out 6.06 eV above the valence-band top and 1.09 eV below the conduction-band bottom. It takes more than one electron at once (negative U), and there the charge −1 lies 0.33 eV higher.", "Counting from the valence-band top, the study from r²SCAN's energies, in HSE06's gap of 5.3 eV, has (+1/0) at 0.74 eV; (0/−2) at 4.61 eV. That puts (+1/0) 4.55 eV and (0/−2) 0.69 eV below HSE06's conduction-band bottom. That study's energy at a charge of +1 isn't plain r²SCAN's, whose self-interaction tends to spread a carrier. The trapped hole's energy is taken from its orbital, as calculated in the same structure without that carrier. Not all of that study's levels are settled.", "At a charge of 0, it has 6 O at 2.05 Å, where Al had 6 O at 1.90 Å. At a charge of +1, with one unpaired electron and 69% of the atoms' spin on one O, it has 6 O at 2.03 to 2.13 Å, where Al had 6 O at 1.90 Å. At a charge of −2, it has 6 O at 2.00 to 2.10 Å, where Al had 6 O at 1.90 Å.", "At a charge of +1, DD-RSH-CAM leaves a force of 2.0 eV/Å, net of any in the perfect cell, on an atom, so that state might gain up to some tenths of an eV by relaxing. With self-interaction taken out, the study in r²SCAN traps a hole 0.74 eV from the valence-band top, at a charge of +1. Methods can differ by half an eV or more on such a carrier, even on one structure."], "on_the_method": {"known_error": "This sort of defect wasn't checked systematically, but donors' levels deeper than 0.1 eV were 0.4 eV from measured ones on average, and anion vacancies' 0.2 eV."}}, "run_times": {"this_property": ["Our DFT code, r²SCAN DFPT permittivity and Born charges with their ground state (18 atoms, 75 k-points, further k-points of its own for the field's response): 13 s on 16 vCPUs (AMD EPYC).", "Our DFT code, RPA@r²SCAN dielectric matrix at one q-point with its ground state (18 atoms, 4 k-points, 812 empty bands, 150 eV screening cutoff): 11 s on 16 vCPUs (AMD EPYC).", "Our DFT code, DD-RSH-CAM single point (18 atoms, 32 k-points): 19 s on 16 vCPUs (Intel Xeon).", "Our DFT code, DD-RSH-CAM's screened stand-in single point with band energies (18 atoms, 32 k-points, bands at 3 k-points): 35 s on 16 vCPUs (AMD EPYC).", "Our DFT code, r²SCAN single point (18 atoms, 75 k-points): 7 s on 4 vCPUs (AMD EPYC).", "Our DFT code, HSE06 single point with band energies (18 atoms, 32 k-points, bands at 3 k-points): 35 s on 16 vCPUs (AMD EPYC).", "Our DFT code, r²SCAN single point with band energies (18 atoms, 144 k-points, bands at 4 k-points): 12 s on 4 vCPUs (AMD EPYC).", "Our DFT code, r²SCAN DFPT Γ-point phonons, permittivity and Born charges with their ground state (18 atoms, 75 k-points, further k-points of its own for the field's response): 35 s on 16 vCPUs (AMD EPYC).", "pydefect, finite-size charge corrections, 23 runs: 1 to 3 s each on 4 vCPUs (AMD EPYC), summing to 49 s.", "Its runs, timed or not, include those on the perfect crystal, and the semilocal search for the defect's structures."]}}